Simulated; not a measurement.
{"step": "CH3NC(CH3)O* + O* → CH3C(O)NCH2* + OH*", "face": "Ni(111)", "about": "Part of a network of reactions for the thermal atomic layer deposition of Ni on itself. The slab was cut from the crystal at rev-vdW-DF2's lattice (a = 3.497 Å), and is 6.1 Å thick, with its lowest 50% of atoms held. It's a magnet in rev-vdW-DF2, with up to 0.7 μB on an atom, and the learned potentials that proposed its structures take no spin. In rev-vdW-DF2's tests of this slab with Cl, CO and an adatom, a finer k-mesh than the energies' moved an energy of adsorption by up to 0.01 eV (0.8%), a wider cell (where the site was the same) by 0.007 eV (0.4%), and more held layers by 0.01 eV (0.6%), where the percentages are of those energies' mean size. r²SCAN+rVV10 makes the clean slab a stronger magnet than rev-vdW-DF2 does (0.81 μB an atom against 0.65), and can stand apart on it: counted from CH₄ and H₂, it puts a C atom 0.48 eV higher, against at most 0.13 on the pure metals without spin.", "method": "Plane-wave PAW DFT in our DFT code. rev-vdW-DF2 made the structures and vibrations, from starts that learned potentials proposed, and r²SCAN+rVV10, optB88-vdW and RPBE are single points on those structures. optB88-vdW is close kin to rev-vdW-DF2, so their agreement shows little, and RPBE has no dispersion, so it binds large fragments too weakly. A star marks what is adsorbed. Each fragment is alone in its cell on a clean face, where a film that grows is crowded and rough. Energies are electronic, with no zero-point energy unless they say so. The slab is Ni64, with its lowest 32 atoms held, in a cell of 0.85 nm² by 25 Å, with a dipole correction. Its k-mesh is 2×2 shifted for structures and 3×3 shifted for energies, which are extrapolated from a Gaussian smearing of 0.2 eV. Each energy had a search for lower electronic states. rev-vdW-DF2's also tested for a magnet, and the other methods have spin only where it found one. Wavenumbers are with the slab held still, so by the reduced mass the stretch of a bond to one of its atoms is too low, by up to about half where that atom is much the lighter. Reactants and products are each at their lowest found, and apart, from runs that aren't among those timed here. Atoms count as bonded within 1.22 times the sum of their covalent radii plus 0.1 Å, and hollows of different stacking aren't told apart.", "search": "The learned potential PET-MAD began 18 scans and 40 guesses with the bonds half made, and refined the lowest, which it also tried at 24 other places. Another learned potential climbed from 32 copies of the lowest tops. DFT tried 4 of the lowest paths, and a lower one may exist. Moves between sites and conformers are taken to be faster than the step. One calculator jumped between all these structures, which is the likely cause of any warning on its trajectory's energy.", "known_errors": ["Against 15 barriers of small molecules on Ru, Rh, Ir and NiAl, derived from measurements (three are those of functionals that match molecular beams, one of them RPBE), the mean absolute error was 0.41 eV (46% of the mean size) in rev-vdW-DF2, 0.50 (55%) in r²SCAN+rVV10, 0.35 (39%) in optB88-vdW and 0.16 (18%) in RPBE. On average rev-vdW-DF2 put the 7 from the gas 0.56 eV (77%) too low, the 5 splittings on the surface 0.29 eV (31%) too low and the 3 recombinations 0.28 eV (22%) too high. In rev-vdW-DF2, 29 differences between them of over 0.2 eV (0.87 on average) were 58% off, and 86% had the right sign. So rev-vdW-DF2 missed our pass mark (0.2 eV and 25%, with differences under 50% off and 85% right in sign). RPBE met it. Trends between faces are barely tested. No measured case had a halogen, a precursor or a large ligand, or was on Mo or a silicide.", "A random 162 steps were searched again on PET-MAD alone, about three times as hard and from another seed. In rev-vdW-DF2 its top was over 0.1 eV lower (about 14% of a typical barrier) in 24, and that much higher in 11. Only 10 of the lower ones were converged saddles that lead to the products, and those were at most 0.5 eV lower.", "As a test of the program alone, VASP made r²SCAN+rVV10 single points on the same structures for 1099 steps of smaller fragments without spin. Its barriers differed from our DFT code's by a mean 0.004 eV (0.6% of their mean size), and by at most 0.03."], "outcome": "The top is a saddle that was converged on DFT's forces, with a negative curvature along its mode. DFT relaxations from its two sides gave the structures before and after it. Those could stop at 0.05 eV/Å, so either may be a shelf and no true minimum.", "top_above_the_reactants_eV": {"rev-vdW-DF2": 1.4, "r²SCAN+rVV10": 1.27, "optB88-vdW": 1.43, "RPBE": 1.53, "range": "0.26 eV, 18% of their mean size (0.16 eV without RPBE)"}, "reaction_energy_eV": {"rev-vdW-DF2": 0.17, "r²SCAN+rVV10": -0.03, "optB88-vdW": 0.25, "RPBE": 0.47, "range": "0.50 eV, 217% of their mean size (0.28 eV without RPBE)", "signs": "too near zero to tell"}, "rates": {"about": "By transition-state theory, at kT/h over the highest in free energy of the top and the two sides, with no tunnelling, diffusion or count of equivalent paths. Where two fragments meet, a constant is per site, and is to be multiplied by both coverages. The adsorbate's atoms vibrate harmonically on a rigid slab, with imaginary modes and those under 50 cm⁻¹ raised to that, which understates the entropy of what is loosely bound.", "°C": [200, 300, 400], "forward": {"rev-vdW-DF2_zero_point_change_to_the_top_eV": -0.14, "rev-vdW-DF2_prefactor_over_the_top_at_300_°C_per_s": "1.4e+12", "log10_rate_constant_per_s": {"rev-vdW-DF2": [-1.3, 1.1, 2.8], "r²SCAN+rVV10": [0.1, 2.2, 3.8], "optB88-vdW": [-1.6, 0.8, 2.5], "RPBE": [-2.6, 0.0, 1.8], "range": [2.7, 2.2, 2.0], "range_without_RPBE": [1.7, 1.4, 1.3]}}, "backward": {"rev-vdW-DF2_zero_point_change_to_the_top_eV": -0.09, "rev-vdW-DF2_prefactor_over_the_top_at_300_°C_per_s": "6.7e+12", "log10_rate_constant_per_s": {"rev-vdW-DF2": [0.7, 2.9, 4.4], "r²SCAN+rVV10": [-0.1, 2.2, 3.8], "optB88-vdW": [1.1, 3.2, 4.6], "RPBE": [2.6, 4.4, 5.7], "range": [2.7, 2.2, 1.9], "range_without_RPBE": [1.2, 1.0, 0.8]}}}, "in_rev-vdW-DF2": {"apart": {"CH3NC(CH3)O*": "N to 1 Ni; O to 1 Ni", "O*": "O to 3 Ni", "CH3C(O)NCH2*": "C to 1 Ni; N to 2 Ni; O to 1 Ni", "OH*": "O to 3 Ni"}, "along_the_path": {"before": {"eV_against_the_top_on_the_structures_mesh": -1.39, "parting_C1–H2_Å": 1.1, "forming_H2–O12_Å": 2.58, "bonded": "N to 1 Ni; O to 1 Ni; O to 3 Ni"}, "top": {"eV_against_the_top_on_the_structures_mesh": 0.0, "parting_C1–H2_Å": 1.67, "forming_H2–O12_Å": 1.06, "bonded": "N to 1 Ni; O to 1 Ni; O to 3 Ni"}, "after": {"eV_against_the_top_on_the_structures_mesh": -1.1, "parting_C1–H2_Å": 3.93, "forming_H2–O12_Å": 0.97, "bonded": "C to 1 Ni; N to 2 Ni; O to 1 Ni; O to 3 Ni"}}, "at_the_top": {"bonds_to_the_slab_Å": {"N5–Ni(s)": [1.96], "O11–Ni(s)": [1.92], "O12–Ni(s)": [1.91, 1.95, 1.98]}, "own_bonds_Å": {"C1–N5": 1.37, "N5–C6": 1.36, "C6–C7": 1.5, "C6–O11": 1.27}, "bader_charge_e": -1.03, "bader_charges_e": {"C1": 0.31, "N5": -1.13, "C6": 1.23, "C7": 0.02, "O11": -1.1, "O12": -1.04}, "work_function_eV": {"clean": 5.33, "with_it": 4.05}, "d_band_centre_of_the_bonded_atoms_when_clean_eV": -1.46, "moment_of_the_cell_μB": {"clean": 41.45, "with_it": 41.28}, "largest_move_of_a_slab_atom_Å": 0.18, "wavenumbers_cm-1": "484i 54 97 124 146 184 229 248 292 317 350 406 457 528 565 593 622 834 888 948 981 1003 1127 1215 1306 1347 1399 1421 1433 1467 1956 2946 2974 3001 3066 3095", "structure_Å": "C1 0.00 0.00 2.88; H2 -1.50 0.24 2.18; H3 0.21 1.01 2.52; H4 -0.15 -0.14 3.96; N5 0.51 -1.02 2.13; C6 0.91 -2.18 2.71; C7 0.86 -2.38 4.20; H8 1.26 -3.37 4.43; H9 -0.18 -2.32 4.56; H10 1.44 -1.61 4.72; O11 1.39 -3.13 2.02; O12 -2.06 0.40 1.30; Ni(s) 0.42 -0.95 0.17; Ni(s) 1.60 -3.13 0.11; Ni(s) -2.12 -1.03 0.03; Ni(s) -3.40 1.20 0.08; Ni(s) -0.86 1.21 0.00"}}, "doubts": ["Some of these results are doubtful; see the notes after them."], "notes_on_the_results": {"doubts": ["The top had the program's warning on its electronic state: unconfirmed state."]}, "run_times": ["a search for a fragment's poses with the learned potential PET-MAD (75 atoms): 777 s on 16 vCPUs (AMD EPYC).", "a search for a step's saddles with the learned potential PET-MAD (76 atoms): 1,875 s on 16 vCPUs (AMD EPYC).", "rev-vdW-DF2 search for a saddle and its ends in our DFT code, with the learned potential PET-MAD choosing the steps, 2 runs (76 atoms): 934 to 8,195 s each on 16 vCPUs (Intel Xeon).", "rev-vdW-DF2 relaxation of a slab in our DFT code (64 atoms): 78 s on 16 vCPUs (AMD EPYC).", "rev-vdW-DF2 single point on a slab in our DFT code, with a search for lower electronic states, 3 runs (64 to 76 atoms): 123 to 265 s each on 16 vCPUs (AMD EPYC).", "r²SCAN+rVV10 single point on a slab in our DFT code, with a search for lower electronic states, 2 runs (64 to 76 atoms): 859 to 1,102 s each on 16 vCPUs (AMD EPYC, Intel Xeon).", "optB88-vdW single point on a slab in our DFT code, with a search for lower electronic states, 2 runs (64 to 76 atoms): 463 to 561 s each on 16 vCPUs (AMD EPYC, Intel Xeon).", "RPBE single point on a slab in our DFT code, with a search for lower electronic states, 2 runs (64 to 76 atoms): 187 to 421 s each on 16 vCPUs (Intel Xeon).", "searches for saddles and their ends with a learned potential, and not DFT (76 atoms): 20 s on one shared H100.", "rev-vdW-DF2 force constants of an adsorbate by finite differences in our DFT code, 2 runs (76 atoms): 874 to 913 s each on 16 vCPUs (AMD EPYC, Intel Xeon)."]}